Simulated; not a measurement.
{"formula": "C8H20Br2CoN4O4", "space_group": "P2_1/c", "property": "electric field gradients and quadrupole couplings", "method": {"name": "r²SCAN+rVV10", "program": "dft", "known_error": "In our tests on 74 crystals, none a known magnet or with a U, 83 quadrupole couplings lay typically 10% from the measured ones, but small ones can be far off, and in four salts with nearly degenerate d orbitals Fe's Mössbauer splittings were mostly 1.6 to 3 times too large."}, "notes": ["The gradients are for atoms at rest. Vzz is the tensor's principal value of largest size. A coupling is the size of eQVzz/h, for the isotope's tabulated quadrupole moment Q (Stone, IAEA, INDC(NDS)-0833, 2021). A site's number counts its element's sites in the structure's order.", "The gradients are those of the magnetic state, whose order, uneven filling of the orbitals or slight distortion can give a site a gradient or an asymmetry that the structure's symmetry forbids. Where it makes a site's atoms differ, the largest is given. An NQR line leaves out the hyperfine field of that order, which would split it.", "Our tests had no ²H, and no ¹⁴N in a molecule. Where water or a CH₃, NH₃ or NH₄ group turns, a measured coupling is an average, and can be far smaller.", "The remaining notes are on the crystal's structure and ground state.", "Without a U, the gap in r²SCAN+rVV10 of a compound with moments on an open d shell can be several times too narrow.", "r²SCAN+rVV10 can choose the wrong magnetic order, or give one to a crystal that really has none."], "caution": "Some of these results are doubtful; see the notes after them.", "structure": {"cell": {"a": 7.534, "b": 11.943, "c": 8.761, "beta": 89.95}, "sites": [["N", "4e", 0.1144, 0.1637, 0.0097], ["N", "4e", 0.2118, 0.5645, 0.3675], ["H", "4e", 0.0568, 0.7031, 0.6356], ["H", "4e", 0.0773, 0.5843, 0.1743], ["H", "4e", 0.2855, 0.1366, 0.493], ["H", "4e", 0.3098, 0.1408, 0.1584], ["H", "4e", 0.3257, 0.6517, 0.0221], ["H", "4e", 0.1738, 0.1339, 0.6675], ["H", "4e", 0.3609, 0.5607, 0.5386], ["H", "4e", 0.4225, 0.7037, 0.1936], ["H", "4e", 0.4056, 0.1623, 0.6657], ["H", "4e", 0.4651, 0.5652, 0.137], ["Co", "2a", 0, 0, 0], ["C", "4e", 0.207, 0.5921, 0.2266], ["C", "4e", 0.2386, 0.2033, 0.0931], ["C", "4e", 0.281, 0.176, 0.6055], ["C", "4e", 0.3631, 0.6306, 0.1384], ["O", "4e", 0.0247, 0.2465, 0.9296], ["O", "4e", 0.381, 0.5722, 0.4288], ["Br", "4e", 0.1877, 0.562, 0.7456]], "relaxed_in": "r²SCAN+rVV10", "starting_structure": "a measured one from the Crystallography Open Database"}, "values": {"sites": {"N1": {"Vzz_1e21_V_per_m2": 8.94, "asymmetry": 0.94, "isotope": "14N", "quadrupole_coupling_size_MHz": 4.42, "highest_NQR_line_MHz": 4.36}, "N2": {"Vzz_1e21_V_per_m2": 8.93, "asymmetry": 0.97, "isotope": "14N", "quadrupole_coupling_size_MHz": 4.41, "highest_NQR_line_MHz": 4.38}, "H1": {"Vzz_1e21_V_per_m2": 3.27, "asymmetry": 0.22, "isotope": "2H", "quadrupole_coupling_size_MHz": 0.226, "highest_NQR_line_MHz": 0.182}, "H2": {"Vzz_1e21_V_per_m2": 2.74, "asymmetry": 0.06, "isotope": "2H", "quadrupole_coupling_size_MHz": 0.189, "highest_NQR_line_MHz": 0.145}, "H3": {"Vzz_1e21_V_per_m2": 2.77, "asymmetry": 0.03, "isotope": "2H", "quadrupole_coupling_size_MHz": 0.192, "highest_NQR_line_MHz": 0.145}, "H4": {"Vzz_1e21_V_per_m2": 2.78, "asymmetry": 0.08, "isotope": "2H", "quadrupole_coupling_size_MHz": 0.192, "highest_NQR_line_MHz": 0.148}, "H5": {"Vzz_1e21_V_per_m2": 2.79, "asymmetry": 0.04, "isotope": "2H", "quadrupole_coupling_size_MHz": 0.193, "highest_NQR_line_MHz": 0.146}, "H6": {"Vzz_1e21_V_per_m2": 2.72, "asymmetry": 0.04, "isotope": "2H", "quadrupole_coupling_size_MHz": 0.188, "highest_NQR_line_MHz": 0.143}, "H7": {"Vzz_1e21_V_per_m2": 3.38, "asymmetry": 0.2, "isotope": "2H", "quadrupole_coupling_size_MHz": 0.234, "highest_NQR_line_MHz": 0.187}, "H8": {"Vzz_1e21_V_per_m2": 2.79, "asymmetry": 0.03, "isotope": "2H", "quadrupole_coupling_size_MHz": 0.193, "highest_NQR_line_MHz": 0.146}, "H9": {"Vzz_1e21_V_per_m2": 2.81, "asymmetry": 0.04, "isotope": "2H", "quadrupole_coupling_size_MHz": 0.194, "highest_NQR_line_MHz": 0.148}, "H10": {"Vzz_1e21_V_per_m2": 2.73, "asymmetry": 0.03, "isotope": "2H", "quadrupole_coupling_size_MHz": 0.189, "highest_NQR_line_MHz": 0.143}, "Co": {"Vzz_1e21_V_per_m2": 10.7, "asymmetry": 0.42, "isotope": "59Co", "quadrupole_coupling_size_MHz": 108, "highest_NQR_line_MHz": 22.8}, "C1": {"Vzz_1e21_V_per_m2": 3.44, "asymmetry": 0.52}, "C2": {"Vzz_1e21_V_per_m2": 3.39, "asymmetry": 0.51}, "C3": {"Vzz_1e21_V_per_m2": 0.94, "asymmetry": 0.23}, "C4": {"Vzz_1e21_V_per_m2": 0.94, "asymmetry": 0.88}, "O1": {"Vzz_1e21_V_per_m2": 20.4, "asymmetry": 0.74, "isotope": "17O", "quadrupole_coupling_size_MHz": 12.6, "highest_NQR_line_MHz": 3.49}, "O2": {"Vzz_1e21_V_per_m2": 20.3, "asymmetry": 0.75, "isotope": "17O", "quadrupole_coupling_size_MHz": 12.6, "highest_NQR_line_MHz": 3.46}, "Br": {"Vzz_1e21_V_per_m2": 11.0, "asymmetry": 0.29, "Vzz_axis": "at 60° to the line to its nearest atom, an H", "isotope": "79Br", "quadrupole_coupling_size_MHz": 82.3, "highest_NQR_line_MHz": 41.8}}}, "ground_state": {"method": "r²SCAN+rVV10", "program": "dft", "energy_above_hull_meV_per_atom": 336, "magnetic_order": "antiferromagnetic", "kind_of_order_is_decided_in_this_method": false}, "notes_on_the_results": {"notes": ["By Löwdin's projections, Br's p orbital along the axis of Vzz holds 1.83 electrons, and the two across it 1.89 each on average. These counts move charge from anions to cations, so they compare only between sites with like neighbours, and to about 0.03 electron. In our tests an imbalance of under 0.2 electron followed the gradient poorly.", "Where the asymmetry is near 1, Vzz's sign and axis say little.", "The remaining notes are on the crystal's structure and ground state.", "The crystal's relaxation moved far from the starting structure.", "Its volume ends 7% smaller than in the measured structure from which it began. The calculation leaves out thermal and zero-point expansion.", "The magnetic order is undecided, since the lowest states are too close to rank with confidence. The spins lie 7.4 Å or more apart and hardly couple, so they would be paramagnetic at all but the lowest temperatures."]}, "run_times": {"this_property": ["r²SCAN+rVV10 single point with electric field gradients (78 atoms, 60 k-points, spin-polarised): 3.0 min on 16 vCPUs (AMD EPYC).", "r²SCAN+rVV10 single point (78 atoms, 60 k-points, spin-polarised): 4.1 min on 16 vCPUs (AMD EPYC).", "Together these used 1.9 vCPU-hours."]}}